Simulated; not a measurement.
{"formula": "V3W", "space_group": "Cmcm", "property": "plasma frequency and Fermi velocity", "method": {"name": "r²SCAN", "program": "The DFT code and BoltzTraP2 26.3.1", "known_error": "In our tests on 28 metals, its plasma frequencies missed the measured ones by 13% in the median and were mostly too high, most of all in the magnets Fe and FeSn, at 1.7 and 2.6 times the measured."}, "notes": ["BoltzTraP2 interpolated the bands from 1056 irreducible k-points. The sums over the Fermi surface are at 300 K, without spin–orbit coupling. The plasma frequency is Drude's, unscreened. All electrons are taken to have one mean free path λ, which isn't calculated. Correlations that make electrons heavier are left out.", "These are the figures of the magnetic order that is given, and can change much with that order.", "The remaining notes are on the crystal's structure and ground state.", "r²SCAN can give a metal moments that are too large, or that the real one lacks, and can choose the wrong order."], "structure": {"cell": {"a": 6.067, "b": 8.563, "c": 4.3}, "sites": [["V", "4c", 0, 0.1213, 0.25], ["V", "8g", 0.2495, 0.8755, 0.25], ["W", "4c", 0, 0.6275, 0.25]], "relaxed_in": "r²SCAN", "starting_structure": "a calculated one from the Alexandria database"}, "values": {"plasma_frequency_eV": 4.79, "rms_fermi_velocity_1e5_m_per_s": 3.38, "resistivity_times_mean_free_path_1e-16_ohm_m2": 7.89, "lowest_plasma_frequency_eV": 3.36, "highest_plasma_frequency_eV": 6.15, "resistivity_times_mean_free_path_along_best_axis_1e-16_ohm_m2": 4.96, "resistivity_times_mean_free_path_along_worst_axis_1e-16_ohm_m2": 14.9}, "ground_state": {"method": "r²SCAN", "program": "dft", "energy_above_hull_meV_per_atom": 3, "magnetic_order": "antiferromagnetic"}, "notes_on_the_results": {"notes": ["The plasma frequency is 6.15 eV along a, 4.45 along c and 3.36 along b, with a root mean square of 4.79. On their own k-mesh, these sums have 1.07 states per eV and atom at the Fermi level.", "The resistivity times λ is 4.96 × 10⁻¹⁶ Ω m² along a, 8.96 along c and 14.9 along b, with a harmonic mean of 7.89."]}, "run_times": {"this_property": ["r²SCAN single point with band energies, 9 runs (16 atoms, 384 k-points, spin-polarised): from 46 s (bands at 175 k-points) to 1.7 min (bands at 420 k-points) on 16 vCPUs (Intel Xeon), summing to 11 min.", "BoltzTraP2, band interpolation and Boltzmann transport, 4 runs (16 atoms, 36 bands): from 8 s (69 irreducible k-points) to 15 s (1,056 irreducible k-points) on 4 vCPUs (Intel Xeon), summing to 43 s.", "Together these used 3.0 vCPU-hours."]}}